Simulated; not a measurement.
{"formula": "NiPdAuZn", "space_group": "F-43m", "property": "optical response and colour of a metal", "method": {"name": "r²SCAN", "program": "dft", "known_error": "In our tests on 21 metals, its reflectance near 633 nm missed the measured one by 4 percentage points in the median, but by 19 to 28 in copper, TiN and AuAl₂, and in an earlier test by 38 in VN."}, "notes": ["The spectrum is that of independent particles, without local fields or spin–orbit coupling. The free electrons' damping isn't calculated, but taken as 0.1 eV. The transitions between bands are smeared by 0.1 eV, and their lifetimes, which would smooth peaks and dips, are left out.", "A reflectance is a flat surface's at normal incidence, and the colour is that of its mirror reflection in daylight. They and ε are means over polarisations. The film is free-standing and has that mean ε, and the sunlight is AM1.5G. The sphere is far smaller than the wavelength, and a value for a range is a mean over photon energy. The dip is the lowest clear local minimum from 390 to 750 nm, and its place is only rough.", "The lowest plasmon is taken as the first energy at which ε₁ rises through zero with an ε₂ under 2, or under 5 if that zero is sharp."], "caution": "Some of these results are doubtful; see the notes after them.", "values": {"unscreened_plasma_energy_of_free_electrons_eV": 4.99, "least_unscreened_plasma_energy_over_polarisations_eV": 4.8, "polarisation_of_plasmon_and_onset": "in the direction in which the crystal conducts best", "lowest_plasmon_eV": null, "interband_onset_eV": null, "reflectance_percent": {"450 nm": 54, "550 nm": 55, "633 nm": 51, "650 nm": 51}, "permittivity_at_633_nm": {"ε1": -0.97, "ε2": 16}, "dip_in_reflectance": {"wavelength_nm": 630, "reflectance_percent": 51}, "interband_ε2": {"0.5 eV": 86, "0.75 eV": 39, "1 eV": 28, "1.25 eV": 21, "1.5 eV": 16, "2 eV": 16, "3 eV": 11, "5 eV": 5.7}, "plasmonic_quality_−ε1/ε2_at_633_nm": 0.06, "colour_CIELAB": {"L*": 79, "a*": -3, "b*": 0, "C*": 3}, "sunlight_absorbed_by_an_opaque_piece_percent": 36, "daylight_through_a_10_nm_film_percent": 25, "absorption_of_a_small_sphere_in_water_um2_per_um3": {"400 to 700 nm": 18, "700 to 1350 nm": 6.2}, "mean_interband_ε2_from_800_to_2500_nm": 33}, "structure": {"cell": {"a": 6.067}, "sites": [["Ni", "4a", 0, 0, 0], ["Pd", "4c", 0.25, 0.25, 0.25], ["Au", "4d", 0.75, 0.75, 0.75], ["Zn", "4b", 0.5, 0.5, 0.5]], "relaxed_in": "r²SCAN", "starting_structure": "a calculated one from the Alexandria database"}, "ground_state": {"method": "r²SCAN", "program": "dft", "energy_above_hull_meV_per_atom": 116, "magnetic_order": "antiferromagnetic", "kind_of_order_is_decided_in_this_method": false}, "notes_on_the_results": {"notes": ["The free electrons' plasma energy is 4.99 eV (5.4 at 55° from a, 4.8 at 45° from b and 4.8 at 35° from a). The plasmon is given for light polarised in the direction in which the crystal conducts best. That polarisation's ε₁ first rises through zero at 5.58 eV, but with an ε₂ of 5.2 that is too damped to count as a plasmon. That polarisation has no plasmon up to 24 eV.", "Up to 8 eV, the mean ε₂ of the transitions between bands has a local peak of 18 at 2.2 eV. For light polarised in the direction in which the crystal conducts best, the ε₂ of the transitions between bands is already over 1 at 0.3 eV, the lowest energy that is looked at, so no onset is given.", "The absorption of a small sphere of it in water has no strong, clear peak between 0.5 and 5 eV, but rises to 71 μm² per μm³ by 5 eV. The sphere's plasmon needs ε₁ near −3.5 and a small ε₂.", "From 5.12 eV to 5.27 eV, ε₁ is negative for one polarisation and positive for another, and that is the widest of several such stretches. But to count as hyperbolic it has to be larger in size than ε₂ in both, and no such range is 0.05 eV wide. Within that stretch it comes nearest at 5.20 eV, where ε is −0.15 + 5.8i at 55° from c and 0.12 + 5.7i at 45° from c.", "r²SCAN puts the filled d bands of Au too high, so any transitions from them begin too low, in a true metal by some tenths of an eV. These are the figures of the magnetic order that is given, and can change much with that order. The plasma energy and colour can be far off if the moments are false. Its magnetic order, with its orbitals, has less symmetry than the structure, and so adds to any difference between polarisations. Domains, or warmth, would average that part out.", "The remaining notes are on the crystal's structure and ground state.", "The magnetic order is undecided, since the lowest states are too close to rank with confidence. DFT often gives a metal weak moments that the real one lacks, so this one's may not be real."]}, "run_times": {"this_property": ["r²SCAN single point with independent-particle optics (8 atoms, 2,048 k-points, 126 bands, k·p interpolation between the k-points, spin-polarised): 2.5 min on 16 vCPUs (AMD EPYC)."]}}